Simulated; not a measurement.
{"formula": "C7H8O", "space_group": "P2_1", "property": "spin–orbit splittings at the band edges", "method": {"name": "r²SCAN with spin–orbit coupling", "program": "dft", "known_error": "In our tests on 11 semiconductors with no atom heavier than tellurium, r²SCAN's split-off energies were typically 5% under the measured ones (in Carrier and Wei, arXiv:cond-mat/0403409), while its gaps are usually too narrow, and its spin splittings have had only one test against measurement (Sakano et al., arXiv:1205.3005)."}, "notes": ["The bands, and so the gap, were made self-consistent with spin–orbit coupling, with no atom moved.", "Coordinates of k are in the reciprocal axes of the conventional cell.", "The remaining notes are on the crystal's structure and ground state.", "In a crystal of molecules, the gap in r²SCAN+rVV10 was typically 35 to 45% narrower than by G₀W₀ in our tests."], "caution": "The crystal's structure or ground state is in some doubt; see the notes after the results.", "structure": {"cell": {"a": 5.534, "b": 4.714, "c": 10.824, "beta": 90.62}, "sites": [["C", "2a", 0.0553, 0, 0.1773], ["C", "2a", 0.0827, 0.7923, 0.6547], ["C", "2a", 0.0789, 0.0947, 0.2983], ["C", "2a", 0.1334, 0.6005, 0.8966], ["C", "2a", 0.2704, 0.8963, 0.7285], ["C", "2a", 0.2952, 0.7974, 0.8496], ["C", "2a", 0.4446, 0.1156, 0.6818], ["H", "2a", 0.0618, 0.8667, 0.5604], ["H", "2a", 0.1816, 0.8466, 0.1408], ["H", "2a", 0.1532, 0.5223, 0.9904], ["H", "2a", 0.2234, 0.016, 0.3571], ["H", "2a", 0.3997, 0.3221, 0.7217], ["H", "2a", 0.3721, 0.5601, 0.2869], ["H", "2a", 0.4434, 0.8747, 0.9072], ["H", "2a", 0.5088, 0.4718, 0.4868], ["O", "2a", 0.438, 0.1508, 0.5516]], "relaxed_in": "r²SCAN+rVV10", "starting_structure": "a measured one from the Crystallography Open Database"}, "values": {"r²SCAN_gap_without_the_coupling_eV": 4.13, "r²SCAN_gap_with_the_coupling_eV": 4.13, "valence_top_at": "near k = (0.31, 0.47, 0.48)", "conduction_bottom_at": "zone-boundary point k = (0.5, 0, 0)", "valence_spin_splitting_meV": 0, "conduction_spin_splitting_meV": 0, "conduction_spin_splitting_coefficient_α_eV_Å": "under 0.05"}, "ground_state": {"method": "r²SCAN+rVV10", "program": "dft", "energy_above_hull_meV_per_atom": 156, "magnetic_order": "none"}, "notes_on_the_results": {"notes": ["Without the coupling, neither edge is a threefold level that lies clear of the other bands, so no split-off energy is given.", "Spins at the valence edge: the band's two branches lie within 1 meV of each other. The edge is a valley away from the k-points at which time reversal makes them meet, so it has no linear coefficient.", "Spins at the conduction edge: the band's two branches lie within 1 meV of each other. Near the zone-boundary point k = (0.5, 0, 0) they have no splitting that is linear in k, or one with a coefficient under 0.05 eV Å.", "The remaining notes are on the crystal's structure and ground state.", "The crystal's relaxation moved far from the starting structure.", "Its volume ends 8% smaller than in the measured structure from which it began. The calculation leaves out thermal and zero-point expansion."]}, "run_times": {"this_property": ["r²SCAN single point (32 atoms, 32 k-points): 14 s on 4 vCPUs (AMD EPYC).", "r²SCAN single point (32 atoms, 128 k-points): 10 s on 16 vCPUs (AMD EPYC).", "r²SCAN single point with band energies, 2 runs (32 atoms, 32 k-points): 7 s (bands at 30 k-points) and 13 s (bands at 94 k-points) on 16 vCPUs (AMD EPYC).", "r²SCAN single point with band energies, 4 runs (32 atoms, 32 k-points): from 14 s (bands at 8 k-points) to 17 s (bands at 10 k-points) on 4 vCPUs (AMD EPYC), summing to 63 s.", "r²SCAN+SOC single point with band energies (32 atoms, 32 k-points, with a search for the band edges over many further k-points): 42 s on 16 vCPUs (AMD EPYC).", "Together these used 24 vCPU-minutes."]}}